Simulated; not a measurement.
{"formula": "La2Rh4SbAs3", "space_group": "P-4m2", "property": "electric field gradients and quadrupole couplings", "method": {"name": "r²SCAN", "program": "dft", "known_error": "In our tests on 74 crystals, none a known magnet or with a U, 83 quadrupole couplings lay typically 10% from the measured ones, but small ones can be far off, and in four salts with nearly degenerate d orbitals Fe's Mössbauer splittings were mostly 1.6 to 3 times too large."}, "notes": ["The gradients are for atoms at rest. Vzz is the tensor's principal value of largest size. A coupling is the size of eQVzz/h, for the isotope's tabulated quadrupole moment Q (Stone, IAEA, INDC(NDS)-0833, 2021). A site's number counts its element's sites in the structure's order.", "Spin–orbit coupling is left out, which can move the gradients at and beside Sb. In our tests it moved some heavy elements' by next to nothing, and Bi's in Bi₂Se₃ by over half.", "The gradients are those of the magnetic state, whose order, uneven filling of the orbitals or slight distortion can give a site a gradient or an asymmetry that the structure's symmetry forbids. Where it makes a site's atoms differ, the largest is given. An NQR line leaves out the hyperfine field of that order, which would split it.", "The remaining notes are on the crystal's structure and ground state.", "The magnetic orders were compared without spin–orbit coupling, which is strong on Rh, and can change which is lowest."], "caution": "Some of these results are doubtful; see the notes after them.", "structure": {"cell": {"a": 4.37, "c": 10.169}, "sites": [["La", "2g", 0, 0.5, 0.2433], ["Rh", "1a", 0, 0, 0], ["Rh", "1b", 0.5, 0.5, 0], ["Rh", "2g", 0, 0.5, 0.6304], ["Sb", "1c", 0.5, 0.5, 0.5], ["As", "1d", 0, 0, 0.5], ["As", "2g", 0, 0.5, 0.8707]], "relaxed_in": "r²SCAN", "starting_structure": "a calculated one from the Alexandria database"}, "values": {"sites": {"La": {"Vzz_1e21_V_per_m2": 3.09, "asymmetry": 0.81, "isotope": "139La", "quadrupole_coupling_size_MHz": 15.4, "highest_NQR_line_MHz": 3.07}, "Rh1": {"Vzz_1e21_V_per_m2": -4.19, "asymmetry": 0.0}, "Rh2": {"Vzz_1e21_V_per_m2": -4.38, "asymmetry": 0.0}, "Rh3": {"Vzz_1e21_V_per_m2": 2.65, "asymmetry": 0.68}, "Sb": {"Vzz_1e21_V_per_m2": -17.4, "asymmetry": 0.0, "isotope": "121Sb", "quadrupole_coupling_size_MHz": 228, "highest_NQR_line_MHz": 68.5}, "As1": {"Vzz_1e21_V_per_m2": -10.1, "asymmetry": 0.0, "Vzz_axis": "along c", "isotope": "75As", "quadrupole_coupling_size_MHz": 75.8, "highest_NQR_line_MHz": 37.9}, "As2": {"Vzz_1e21_V_per_m2": -1.87, "asymmetry": 0.33, "Vzz_axis": "along c (towards a neighbouring Rh)", "isotope": "75As", "quadrupole_coupling_size_MHz": 14.1, "highest_NQR_line_MHz": 7.17}}}, "ground_state": {"method": "r²SCAN", "program": "dft", "energy_above_hull_meV_per_atom": 62, "magnetic_order": "ferromagnetic", "kind_of_order_is_decided_in_this_method": false}, "notes_on_the_results": {"notes": ["By Löwdin's projections, As1's p orbital along the axis of Vzz holds 1.27 electrons, and the two across it 1.11 each on average; As2's p orbital along the axis of Vzz holds 1.20 electrons, and the two across it 1.20 each on average. These counts move charge from anions to cations, so they compare only between sites with like neighbours, and to about 0.03 electron. In our tests an imbalance of under 0.2 electron followed the gradient poorly.", "At La, Rh1, Rh2, Rh3 and Sb, a coarser mesh of k-points may change the gradient by up to a quarter, or by 0.04 × 10²¹ V/m² where it is small.", "Where the asymmetry is near 1, Vzz's sign and axis say little.", "The remaining notes are on the crystal's structure and ground state.", "The magnetic order is undecided, since the lowest states are too close to rank with confidence. DFT often gives a metal weak moments that the real one lacks, so this one's may not be real."]}, "run_times": {"this_property": ["r²SCAN single point with electric field gradients, 2 runs (10 atoms, spin-polarised): 59 s (968 k-points) and 99 s (2,028 k-points) on 16 vCPUs (AMD EPYC).", "r²SCAN single point (10 atoms, 512 k-points, spin-polarised): 41 s on 16 vCPUs (AMD EPYC).", "Together these used 53 vCPU-minutes."]}}